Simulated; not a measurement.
{"formula": "Ge4SiSe6", "space_group": "Cc", "property": "Bader charges", "method": {"name": "r²SCAN+rVV10, with Bader's analysis of the density", "program": "our DFT code", "known_error": "In our tests on over 100 crystals, our DFT code's and VASP's mean charges of an element differed by 0.01 e in the median, and by about 0.3 e at most, in perchlorates, where our DFT code's match a calculation with all the electrons."}, "notes": ["Sites are numbered by element in the order of the structure's list, and are given only where an element's atoms differ by 0.05 e or more.", "A Bader charge is not an oxidation state: in a salt it's usually smaller, and in an alloy it also counts how the atoms share the space.", "Our own script averages the atoms' charges, and gives any maximum of the density on a bond between two like atoms of a non-metal or metalloid to those atoms.", "The remaining notes are on the crystal's structure and ground state.", "The gap in r²SCAN+rVV10 is typically 20 to 30% too narrow, by our tests."], "structure": {"cell": {"a": 16.217, "b": 6.899, "c": 13.115, "beta": 124.92}, "sites": [["Ge", "4a", 0, 0.0456, 0], ["Ge", "4a", 0.0143, 0.3965, 0.3014], ["Ge", "4a", 0.1684, 0.1619, 0.7972], ["Ge", "4a", 0.3213, 0.3081, 0.1776], ["Si", "4a", 0.2636, 0.2205, 0.5879], ["Se", "4a", 0.0209, 0.2237, 0.8371], ["Se", "4a", 0.1005, 0.2747, 0.5251], ["Se", "4a", 0.1345, 0.1673, 0.2084], ["Se", "4a", 0.3037, 0.4678, 0.5134], ["Se", "4a", 0.3041, 0.0499, 0.0241], ["Se", "4a", 0.3563, 0.1923, 0.796]], "relaxed_in": "r²SCAN+rVV10", "starting_structure": "a calculated one from the Alexandria database"}, "values": {"mean_charges_e": {"Ge": 0.72, "Si": 2.23, "Se": -0.85}, "charges_of_unlike_sites_e": {"Se1": -0.69, "Se2": -0.88, "Se3": -0.7, "Se4": -0.96, "Se5": -0.9, "Se6": -0.96}, "mean_basin_volumes_Å3": {"Ge": 23.0, "Si": 8.1, "Se": 33.2}}, "ground_state": {"method": "r²SCAN+rVV10", "program": "our DFT code", "energy_above_hull_meV_per_atom": 131, "magnetic_order": "none"}, "run_times": {"this_property": ["Our DFT code, r²SCAN+rVV10 single point with Bader charges (22 atoms, 72 k-points): 39 s on 16 vCPUs (AMD EPYC)."]}}